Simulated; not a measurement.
{"formula": "Na2PuS3", "space_group": "C2/m", "property": "Bader charges", "method": {"name": "r²SCAN, with Bader's analysis of the density", "program": "our DFT code", "known_error": "In our tests on over 100 crystals, our DFT code's and VASP's mean charges of an element differed by 0.01 e in the median, and by about 0.3 e at most, in perchlorates, where our DFT code's match a calculation with all the electrons."}, "notes": ["A Bader charge is not an oxidation state: in a salt it's usually smaller, and in an alloy it also counts how the atoms share the space.", "Our own script averages the atoms' charges, and gives any maximum of the density on a bond between two like atoms of a non-metal or metalloid to those atoms.", "The values leave out spin–orbit coupling.", "The remaining notes are on the crystal's structure and ground state.", "A partly filled 5f shell has several states in r²SCAN, and a calculation can end in one that is up to 0.1 eV per atom above the lowest, with another gap and another ranking of the magnetic orders.", "r²SCAN puts the filled 5f levels of plutonium too high and the empty ones too low, so the real gap may be much wider than r²SCAN's.", "r²SCAN can choose the wrong magnetic order, or give one to a crystal that really has none."], "caution": "The crystal's structure or ground state is in some doubt; see the notes after the results.", "structure": {"cell": {"a": 6.939, "b": 12.151, "c": 6.954, "beta": 109.88}, "sites": [["Na", "2a", 0, 0, 0], ["Na", "2d", 0, 0.5, 0.5], ["Na", "4g", 0, 0.3403, 0], ["Pu", "4h", 0, 0.167, 0.5], ["S", "4i", 0.2209, 0, 0.7294], ["S", "8j", 0.2459, 0.1784, 0.272]], "relaxed_in": "r²SCAN", "starting_structure": "a calculated one from the Alexandria database"}, "values": {"mean_charges_e": {"Na": 0.87, "Pu": 1.98, "S": -1.24}, "mean_basin_volumes_Å3": {"Na": 9.4, "Pu": 18.8, "S": 33.4}}, "ground_state": {"method": "r²SCAN", "program": "our DFT code", "energy_above_hull_meV_per_atom": 0, "magnetic_order": "ferromagnetic", "kind_of_order_is_decided_in_this_method": false}, "notes_on_the_results": {"notes": ["The remaining notes are on the crystal's structure and ground state.", "The ground state's moments on plutonium are the spins alone, without the orbital moments that spin–orbit coupling brings. The real moments on plutonium, and their order, may be quite different, or they may vanish.", "The magnetic order is undecided, since the lowest states are too close to rank with confidence.", "The gap depends on the order: in r²SCAN and on the same k-points, another state, with opposed spins and no net moment, has a gap that is 0.06 eV wider."]}, "run_times": {"this_property": ["Our DFT code, r²SCAN single point with Bader charges (12 atoms, 160 k-points, spin-polarised): 46 s on 16 vCPUs (Intel Xeon)."]}}